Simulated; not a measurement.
{"formula": "ScAg3Au", "space_group": "Cm", "property": "Bader charges", "method": {"name": "r²SCAN, with Bader's analysis of the density", "program": "our DFT code", "known_error": "In our tests on over 100 crystals, our DFT code's and VASP's mean charges of an element differed by 0.01 e in the median, and by about 0.3 e at most, in perchlorates, where our DFT code's match a calculation with all the electrons."}, "notes": ["A Bader charge is not an oxidation state: in a salt it's usually smaller, and in an alloy it also counts how the atoms share the space.", "Our own script averages the atoms' charges, and gives any maximum of the density on a bond between two like atoms of a non-metal or metalloid to those atoms.", "Electrons between the atoms, as in an electride, count as an atom's unless the density has a maximum there.", "The values leave out spin–orbit coupling."], "structure": {"cell": {"a": 9.24, "b": 4.068, "c": 6.564, "beta": 134.12}, "sites": [["Sc", "2a", 0, 0, 0], ["Ag", "2a", 0.197, 0, 0.5894], ["Ag", "2a", 0.5925, 0, 0.7839], ["Ag", "2a", 0.7996, 0, 0.3936], ["Au", "2a", 0.3932, 0, 0.1805]], "relaxed_in": "r²SCAN", "starting_structure": "a calculated one from the Open Quantum Materials Database"}, "values": {"mean_charges_e": {"Sc": 1.63, "Ag": -0.27, "Au": -0.84}, "mean_basin_volumes_Å3": {"Sc": 10.9, "Ag": 18.5, "Au": 22.2}}, "ground_state": {"method": "r²SCAN", "program": "our DFT code", "energy_above_hull_meV_per_atom": 44, "magnetic_order": "none"}, "run_times": {"this_property": ["Our DFT code, r²SCAN single point with Bader charges (5 atoms, 1,080 k-points): 52 s on 4 vCPUs (AMD EPYC)."]}}